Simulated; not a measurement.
{"material": "amorphous SiO₂/largely crystalline HfO₂ with an oxide layer of 50% Rb and 50% Sr, at 10.9×10¹⁴ cations/cm²", "family": "thinner and thicker dipole layers between amorphous silica and largely crystalline hafnia", "design": {"dopant": "Rb", "codopant": "Sr", "share": 50, "cations": 12}, "added_cations_1e14_per_cm2": {"Rb": 5.44, "Sr": 5.44}, "method": "Learned potentials made this structure. NEP89 quenched the two films, and PET-MAD relaxed them, and then, with every mass set to 25 u, melted the middle of the stack at 5000 K, held it at 3200 K for 4.5 ps, cooled it to 1400 K in 9 ps and then to 100 K, and relaxed it. r²SCAN at 500 eV (PAW, Γ point, dipole correction) then relaxed it for up to 12 steps, towards 0.12 eV/Å. Atoms tagged 0 stayed where the potentials put them, and those tagged 2 moved as one body. The undoped stacks' and crystalline oxides' values were calculated beforehand in the DFT code, with the same PAW files. A threshold shift is the vacuum step of a blank, which is the same stack with a layer of HfO₂, less this stack's. The blank's layer has as many cations as this one. What HSE06 adds to the blank is taken from a blank with eight. No cell was tested for whether bonds still join the silica to the hafnia.", "check_against_measurements": "At this dose the method failed its check. With La, Al and Y, mean shifts from the blank were 0.37 V off, where predicting no shift gives 0.29, though the three came out in the measured order. From the stack with no layer, which wasn't the check's zero, they were 0.20 V off. The measured values were interpolated or scaled from other doses, and the other elements and quantities are unchecked at this one. No measured shift was compared for Rb. Measured with Sr alone, in other stacks: the most negative of five caps of unknown dose (Kirsch et al., Applied Physics Letters, 2008), whose shifts were 0.25 to 0.6 V in size (Sivasubramani et al., VLSI Symposium 2007).", "limits": "There is no silicon channel, gate metal or fixed charge, and the layer was put at the interface by hand. The potentials have no explicit long-range electrostatics. PET-MAD's energies favour large dipoles more than r²SCAN's do, so it probably exaggerates differences between layers. The slab's free faces can set its gap. The melt's height is fixed by an assumed volume for each oxide, which the added thickness mostly repeats.", "note": "This is one small glass. Its step scatters from glass to glass by 0.6 to 1.2 V, depending on the layer, so only the mean of many is a prediction. A state's shares are as the DFT code divides it among the atoms, and another division would give other shares.", "zero_of_the_shifts": "The blank only adds HfO₂ to HfO₂, which should shift nothing, yet its vacuum step lies 0.41 ± 0.05 V from that of the stack with no layer, for an unknown cause. So the zero of these shifts is unsure by about that much, and those from the blank were mostly more negative than the measured ones.", "threshold_shift_of_all_cells_V": {"mean": -2.36, "standard_error": 0.113, "cells": 120, "mean_from_the_stack_with_no_layer": -1.944}, "r2SCAN": {"vacuum_step_hafnia_less_silica_eV": 1.46, "slab_gap_eV": 2.421, "highest_filled_state_shares": {"O": 0.95, "Si": 0.0, "Hf": 0.04, "Rb": 0.0, "Sr": 0.01}, "lowest_empty_state_shares": {"O": 0.71, "Si": 0.25, "Hf": 0.0, "Rb": 0.01, "Sr": 0.04}, "threshold_shift_V": -2.745, "largest_force_left_eV_per_angstrom": 0.461, "dopants": {"Rb": {"effective_coordination_number": 5.41, "oxygen_bond_angstrom": 2.883, "share_of_its_oxygens_on_Si": 0.52, "share_of_its_oxygens_on_Hf": 0.43}, "Sr": {"effective_coordination_number": 5.26, "oxygen_bond_angstrom": 2.539, "share_of_its_oxygens_on_Si": 0.46, "share_of_its_oxygens_on_Hf": 0.5}}, "Si_O_Si_bridges": 45, "oxygens_on_one_Si": 7, "O_O_bonds": 0}, "structure_from_the_learned_potentials": {"cell_angstrom": [10.5, 10.5, 31.0], "elements": "O O Si Si Si Si O Si O O O Si O O O O O O O O Si Si Si Si O O O O O O O Si O O O O O O Si O Si O O O Si Si Si Si O O Si Si Si O O O Si O O O O O O Si Si Si O O O O O O Hf O O O Hf O Hf O O Hf Hf O Hf O O O O Hf O Hf Hf O O O O O O O O O O O O O O O O Hf O O Hf Hf O Hf O O O O Hf Hf Hf O Hf Hf Hf Hf O O O O O O Hf O O O O Hf Hf O O Hf Rb O O O O Rb O O Sr O Sr Sr Rb Rb Rb O Rb Sr Sr O Sr", "tags": "010000111110011101010010010000100010011011011011111011111011000100110000112111222221222122211122112221212111111212222112121212211211222112112121111111111111111111111", "positions_angstrom": [[1.488, 1.186, 7.147], [3.966, 1.555, 10.217], [5.208, 3.607, 6.491], [2.001, 6.512, 8.712], [0.108, 1.765, 7.841], [2.524, 10.424, 6.921], [1.672, 0.641, 11.287], [7.978, 1.244, 12.077], [1.777, 5.155, 14.883], [1.664, 0.463, 14.036], [8.342, 2.846, 11.655], [10.142, 4.735, 8.141], [2.964, 9.984, 8.44], [2.335, 8.915, 12.333], [6.158, 6.458, 11.778], [7.86, 1.028, 13.679], [0.076, 7.246, 5.347], [8.163, 7.137, 13.365], [6.92, 10.474, 6.359], [1.471, 4.021, 12.517], [5.449, 0.636, 6.693], [6.545, 5.991, 6.632], [0.993, 5.244, 13.486], [3.738, 6.014, 6.356], [5.057, 3.62, 8.107], [9.263, 4.211, 9.388], [7.717, 6.801, 5.876], [5.443, 2.107, 6.014], [2.614, 6.814, 5.523], [1.752, 9.341, 5.989], [2.15, 7.128, 10.195], [5.653, 4.68, 9.17], [9.348, 0.839, 7.332], [1.266, 7.563, 7.716], [8.153, 7.979, 10.82], [9.539, 5.99, 7.32], [3.376, 6.123, 7.941], [6.153, 1.593, 11.944], [0.144, 0.604, 10.722], [9.103, 8.836, 6.462], [4.861, 0.834, 11.478], [0.293, 1.718, 9.474], [10.342, 3.314, 7.361], [9.742, 0.949, 11.983], [8.241, 4.077, 10.641], [9.23, 7.217, 6.276], [2.323, 0.018, 12.68], [7.735, 6.786, 11.842], [6.751, 3.943, 10.055], [8.511, 5.454, 11.412], [2.318, 7.372, 11.82], [4.172, 0.146, 9.318], [4.805, 5.562, 11.853], [3.698, 6.682, 12.239], [9.373, 6.908, 15.664], [7.551, 4.98, 14.92], [8.723, 5.983, 14.538], [7.96, 9.428, 8.556], [4.813, 9.888, 10.619], [10.076, 9.713, 10.087], [6.523, 4.466, 6.065], [3.907, 4.44, 5.928], [3.986, 0.092, 6.173], [8.443, 9.398, 10.102], [1.427, 7.761, 6.099], [8.323, 10.082, 7.13], [4.716, 4.285, 12.785], [1.11, 6.686, 12.641], [5.176, 6.732, 6.166], [1.083, 5.178, 8.752], [6.45, 5.825, 8.283], [5.37, 0.556, 8.313], [7.225, 1.375, 21.131], [2.418, 4.366, 18.254], [7.52, 4.231, 23.83], [5.556, 8.734, 17.624], [5.527, 9.248, 19.489], [9.321, 5.598, 21.968], [7.521, 8.012, 25.209], [0.525, 6.766, 23.628], [4.02, 4.237, 23.84], [5.771, 5.348, 24.114], [4.019, 8.015, 25.215], [9.218, 8.204, 21.866], [5.771, 0.104, 24.122], [0.52, 4.236, 23.84], [9.27, 1.466, 25.602], [0.242, 3.184, 20.712], [2.269, 1.471, 25.61], [4.02, 2.767, 25.233], [5.771, 1.468, 25.6], [0.395, 6.952, 21.514], [7.417, 7.185, 21.539], [5.4, 2.705, 21.335], [2.271, 9.164, 25.646], [2.27, 3.916, 25.653], [3.549, 10.346, 19.633], [5.753, 0.86, 19.648], [9.267, 3.912, 25.651], [0.523, 9.49, 23.83], [4.013, 1.518, 23.647], [3.96, 7.818, 19.65], [2.269, 6.721, 25.593], [0.672, 0.082, 19.891], [7.519, 1.514, 23.644], [9.338, 0.48, 21.918], [9.324, 4.481, 18.161], [5.799, 5.659, 22.034], [7.526, 5.796, 20.082], [5.974, 4.38, 20.395], [7.524, 8.594, 19.897], [4.008, 6.766, 23.629], [9.312, 9.57, 20.311], [0.522, 8.014, 25.214], [5.772, 9.159, 25.641], [2.27, 0.109, 24.127], [7.52, 9.486, 23.823], [0.114, 8.119, 19.722], [5.613, 8.099, 21.444], [4.019, 9.491, 23.83], [2.082, 8.881, 19.522], [0.52, 2.766, 25.234], [4.108, 1.096, 21.285], [9.272, 6.716, 25.582], [0.738, 1.376, 21.41], [9.27, 5.347, 24.114], [2.27, 5.354, 24.118], [3.961, 6.874, 21.504], [5.796, 0.168, 22.043], [5.774, 3.913, 25.652], [2.686, 2.414, 20.564], [2.334, 0.335, 22.071], [5.769, 6.719, 25.58], [0.522, 1.518, 23.647], [7.52, 2.764, 25.23], [2.16, 5.514, 21.999], [2.172, 8.011, 21.403], [9.269, 9.157, 25.64], [0.558, 5.655, 19.92], [9.277, 4.517, 20.081], [9.272, 0.103, 24.123], [4.0, 5.246, 20.259], [7.519, 6.76, 23.626], [2.1, 4.312, 20.222], [10.107, 2.408, 14.365], [8.303, 0.643, 19.61], [5.656, 4.232, 18.456], [4.481, 5.098, 10.25], [7.705, 0.058, 10.929], [7.435, 6.515, 17.539], [9.892, 5.109, 13.766], [4.688, 2.287, 15.751], [6.374, 3.06, 14.181], [3.852, 0.653, 12.738], [0.579, 5.951, 17.305], [3.059, 3.114, 14.331], [7.719, 2.336, 17.626], [6.528, 9.223, 14.804], [3.327, 9.936, 16.275], [7.766, 3.219, 20.535], [10.204, 8.97, 14.057], [4.152, 2.448, 18.081], [2.295, 3.381, 10.459], [2.095, 7.977, 17.754], [4.019, 6.24, 17.926]]}, "structure_after_r2SCAN": {"cell_angstrom": [10.5, 10.5, 31.0], "elements": "O O Si Si Si Si O Si O O O Si O O O O O O O O Si Si Si Si O O O O O O O Si O O O O O O Si O Si O O O Si Si Si Si O O Si Si Si O O O Si O O O O O O Si Si Si O O O O O O Hf O O O Hf O Hf O O Hf Hf O Hf O O O O Hf O Hf Hf O O O O O O O O O O O O O O O O Hf O O Hf Hf O Hf O O O O Hf Hf Hf O Hf Hf Hf Hf O O O O O O Hf O O O O Hf Hf O O Hf Rb O O O O Rb O O Sr O Sr Sr Rb Rb Rb O Rb Sr Sr O Sr", "tags": "010000111110011101010010010000100010011011011011111011111011000100110000112111222221222122211122112221212111111212222112121212211211222112112121111111111111111111111", "positions_angstrom": [[1.488, 1.186, 7.147], [3.992, 1.528, 10.23], [5.208, 3.607, 6.491], [2.001, 6.512, 8.712], [0.108, 1.765, 7.841], [2.524, 10.424, 6.921], [1.666, 0.639, 11.216], [8.033, 1.187, 12.105], [1.979, 5.247, 14.93], [1.576, 0.5, 13.975], [8.333, 2.748, 11.519], [10.142, 4.735, 8.141], [2.964, 9.984, 8.44], [2.244, 8.918, 12.323], [6.246, 6.35, 11.727], [7.892, 1.129, 13.698], [0.076, 7.246, 5.347], [8.314, 7.168, 13.216], [6.92, 10.474, 6.359], [1.45, 3.896, 12.717], [5.449, 0.636, 6.693], [6.545, 5.991, 6.632], [1.113, 5.224, 13.575], [3.738, 6.014, 6.356], [5.057, 3.62, 8.107], [9.209, 4.197, 9.326], [7.717, 6.801, 5.876], [5.443, 2.107, 6.014], [2.614, 6.814, 5.523], [1.752, 9.341, 5.989], [2.147, 7.138, 10.183], [5.653, 4.68, 9.17], [9.348, 0.839, 7.332], [1.266, 7.563, 7.716], [8.174, 7.861, 10.649], [9.539, 5.99, 7.32], [3.376, 6.123, 7.941], [6.147, 1.512, 11.916], [0.127, 0.596, 10.694], [9.103, 8.836, 6.462], [4.858, 0.74, 11.492], [0.257, 1.718, 9.463], [10.342, 3.314, 7.361], [9.754, 0.935, 11.965], [8.243, 4.033, 10.615], [9.23, 7.217, 6.276], [2.244, 0.035, 12.634], [7.815, 6.734, 11.761], [6.732, 3.957, 10.072], [8.601, 5.378, 11.4], [2.356, 7.383, 11.801], [4.172, 0.146, 9.318], [4.817, 5.595, 11.8], [3.822, 6.838, 12.159], [9.004, 6.911, 15.667], [7.5, 4.908, 14.436], [8.658, 6.006, 14.392], [7.96, 9.428, 8.556], [4.797, 9.828, 10.582], [10.08, 9.698, 10.049], [6.523, 4.466, 6.065], [3.907, 4.44, 5.928], [3.986, 0.092, 6.173], [8.458, 9.348, 10.097], [1.427, 7.761, 6.099], [8.323, 10.082, 7.13], [4.495, 4.271, 12.623], [1.242, 6.58, 12.625], [5.176, 6.732, 6.166], [1.083, 5.178, 8.752], [6.45, 5.825, 8.283], [5.37, 0.556, 8.313], [7.014, 0.587, 20.155], [2.181, 3.567, 17.566], [7.263, 3.536, 23.174], [5.323, 7.815, 17.127], [5.292, 8.506, 18.946], [9.066, 4.908, 21.295], [7.264, 7.317, 24.553], [0.268, 6.071, 22.972], [3.763, 3.542, 23.184], [5.514, 4.653, 23.458], [3.762, 7.32, 24.559], [9.046, 7.511, 21.19], [5.514, -0.591, 23.466], [0.263, 3.541, 23.184], [9.013, 0.771, 24.946], [-0.033, 2.508, 20.026], [2.012, 0.776, 24.953], [3.763, 2.072, 24.577], [5.514, 0.773, 24.944], [0.193, 6.269, 20.889], [7.23, 6.499, 20.915], [5.082, 1.895, 20.254], [2.014, 8.468, 24.99], [2.013, 3.221, 24.997], [3.476, 9.747, 19.159], [5.892, -0.025, 18.573], [9.01, 3.217, 24.995], [0.266, 8.795, 23.174], [3.756, 0.823, 22.99], [3.622, 7.12, 19.04], [2.012, 6.026, 24.937], [0.524, -0.579, 19.287], [7.262, 0.819, 22.988], [9.034, -0.202, 21.194], [9.118, 3.911, 17.489], [5.535, 4.925, 21.372], [7.302, 5.117, 19.454], [5.736, 3.726, 19.718], [7.33, 7.978, 19.301], [3.751, 6.071, 22.973], [9.167, 8.877, 19.61], [0.265, 7.318, 24.558], [5.515, 8.464, 24.985], [2.013, -0.586, 23.471], [7.263, 8.791, 23.167], [-0.04, 7.421, 18.982], [5.379, 7.354, 20.779], [3.762, 8.796, 23.174], [1.906, 8.344, 18.933], [0.263, 2.072, 24.578], [3.766, 0.43, 20.869], [9.014, 6.021, 24.926], [0.44, 0.734, 20.795], [9.013, 4.652, 23.458], [2.013, 4.658, 23.462], [3.679, 6.146, 20.856], [5.562, -0.485, 21.257], [5.516, 3.218, 24.996], [2.362, 1.73, 20.068], [2.005, -0.384, 21.451], [5.512, 6.024, 24.924], [0.265, 0.823, 22.991], [7.263, 2.07, 24.574], [1.929, 4.806, 21.336], [1.919, 7.352, 20.812], [9.012, 8.462, 24.983], [0.34, 4.968, 19.303], [9.033, 3.837, 19.429], [9.015, -0.592, 23.467], [3.734, 4.532, 19.576], [7.262, 6.065, 22.97], [1.846, 3.6, 19.547], [9.91, 2.512, 14.704], [8.377, -0.018, 18.721], [5.446, 3.671, 17.781], [4.474, 5.169, 10.191], [7.731, -0.066, 11.02], [7.064, 5.818, 17.012], [10.042, 5.214, 13.974], [4.644, 1.852, 15.452], [6.174, 2.946, 13.975], [3.802, 0.576, 12.703], [0.261, 5.733, 16.999], [2.753, 2.785, 14.661], [7.442, 1.859, 16.912], [7.529, 9.145, 16.203], [3.837, 9.242, 15.414], [7.513, 2.502, 19.766], [10.792, 8.641, 14.656], [4.064, 1.644, 17.76], [2.465, 3.393, 10.741], [1.925, 7.752, 17.068], [3.761, 5.598, 17.219]]}, "run_times": ["melt and quench of 2 cells with the learned potential PET-MAD, 64 runs (165 atoms): 2,137 to 5,387 s each on 4 vCPUs (AMD EPYC, Intel Xeon).", "r²SCAN relaxation, 121 runs (165 atoms): 129 to 1,321 s each on 16 vCPUs (AMD EPYC, Intel Xeon).", "HSE06 single point, 4 runs (165 atoms): 450 to 978 s each on 16 vCPUs (AMD EPYC, Intel Xeon)."]}